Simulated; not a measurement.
{"formula": "Fe2Ge", "space_group": "P-3m1", "property": "plasma frequency and Fermi velocity", "method": {"name": "r²SCAN", "program": "The DFT code and BoltzTraP2 26.3.1", "known_error": "In our tests on 28 metals, its plasma frequencies missed the measured ones by 13% in the median and were mostly too high, most of all in the magnets Fe and FeSn, at 1.7 and 2.6 times the measured."}, "notes": ["BoltzTraP2 interpolated the bands from 306 irreducible k-points. The sums over the Fermi surface are at 300 K, without spin–orbit coupling. The plasma frequency is Drude's, unscreened. All electrons are taken to have one mean free path λ, which isn't calculated. Correlations that make electrons heavier are left out.", "These are the figures of the magnetic order that is given, and can change much with that order.", "The remaining notes are on the crystal's structure and ground state.", "r²SCAN puts the magnetic metals Cr, Fe and Co too low in energy beside many of their compounds, so one that has been made can seem unstable, most of all where that element is among its competing phases.", "r²SCAN can give a metal moments that are too large, or that the real one lacks, and can choose the wrong order."], "caution": "The crystal's structure or ground state is in some doubt; see the notes after the results.", "structure": {"cell": {"a": 4.109, "c": 5.051}, "sites": [["Fe", "1a", 0, 0, 0], ["Fe", "1b", 0, 0, 0.5], ["Fe", "2d", "1/3", "2/3", 0.2033], ["Ge", "2d", "1/3", "2/3", 0.7131]], "relaxed_in": "r²SCAN", "starting_structure": "a calculated one from the Alexandria database"}, "values": {"plasma_frequency_eV": 5.18, "rms_fermi_velocity_1e5_m_per_s": 4.56, "resistivity_times_mean_free_path_1e-16_ohm_m2": 10.0, "lowest_plasma_frequency_eV": 4.49, "highest_plasma_frequency_eV": 5.5, "resistivity_times_mean_free_path_along_best_axis_1e-16_ohm_m2": 9.2, "resistivity_times_mean_free_path_along_worst_axis_1e-16_ohm_m2": 12.2, "spin_polarisation_of_current_percent": 53}, "ground_state": {"method": "r²SCAN", "program": "dft", "energy_above_hull_meV_per_atom": 107, "magnetic_order": "ferromagnetic"}, "notes_on_the_results": {"notes": ["The plasma frequency is 5.50 eV in the ab plane and 4.49 along c, with a root mean square of 5.18.", "The resistivity times λ is 9.20 × 10⁻¹⁶ Ω m² in the ab plane and 12.2 along c, with a harmonic mean of 10.0.", "The mean plasma frequency is 4.54 eV for the majority spin and 2.51 eV for the minority spin, which add in squares. In these sums the two spins have 0.17 and 0.44 states per eV and atom, with root-mean-square velocities of 7.65 and 2.59 × 10⁵ m/s. With one relaxation time, the current's spin polarisation is 53%, in favour of the majority spin.", "The remaining notes are on the crystal's structure and ground state.", "Another structure of this formula, one built by analogy with a form of Ni₂Ge, in space group Pnma, lies 25 meV per atom below the crystal."]}, "run_times": {"this_property": ["r²SCAN single point with band energies, 3 runs (6 atoms, 1,152 k-points, spin-polarised): from 8 s (bands at 101 k-points) to 15 s (bands at 320 k-points) on 16 vCPUs (AMD EPYC), summing to 33 s.", "BoltzTraP2, band interpolation and Boltzmann transport, 2 runs (6 atoms, 9 bands): 23 s (101 irreducible k-points) and 24 s (306 irreducible k-points) on 4 vCPUs (AMD EPYC).", "Together these used 12 vCPU-minutes."]}}